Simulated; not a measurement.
{"formula": "Y3PdGa3", "space_group": "C2/m", "property": "orbital make-up of the electronic states", "method": {"name": "r²SCAN, with Löwdin's projections of the states", "program": "our DFT code", "known_error": "In our tests on 61 crystals, our DFT code and VASP agreed within 0.05 eV on a centre and 1 point on a share nine times in ten, but another choice of orbitals often changes a share by 10 to 60% of itself, and typically moves a centre by 0.1 eV, or by 0.3 for an early metal's d and 0.7 for a metal's p."}, "notes": ["Our DFT code projects the states on free atoms' orbitals, made orthogonal by Löwdin's method, and our own script averages over energy, so counts and shares are approximate.", "A shell's centre is the mean energy of the middle 80% of its filled states, over all its element's atoms, and its marks are the means around their 10% and 90% points. Its count includes its share of the bonds, so a formally empty shell has one too.", "Energies are from the Fermi level, and states are counted down to −12 eV, or −17 for Y 4d, Ga 4s and Ga 4p. A shell may have gaps between its marks, so its centre is a mean and needn't be a level. Weight in a distant band can pull a mark far out, and the centre too.", "Densities of states are of both spins, and are converged to about 5%, except beside narrow peaks and in dips. Those at the Fermi level are averaged over about 0.1 eV, so beside a steep edge they take in its tail.", "The rest of the states lies in shells that aren't named, such as most elements' outer s, or in no orbital, as between the atoms. Most metals' empty p shells aren't projected on, so their neighbours' counts and shares take in part of that weight.", "The d shell of Y is wide enough to take in part of the neighbours' states, so its weight in the filled states and at the Fermi level can be too high."], "values": {"filled_shells": {"Y 4d": {"electrons_per_atom": 1.9, "centre_eV": -1.84, "lower_mark_eV": -5.9, "upper_mark_eV": -0.3}, "Pd 4d": {"electrons_per_atom": 9.2, "centre_eV": -3.34, "lower_mark_eV": -4.3, "upper_mark_eV": -2.2}, "Ga 4s": {"electrons_per_atom": 1.1, "centre_eV": -6.31, "lower_mark_eV": -8.1, "upper_mark_eV": -2.6}, "Ga 4p": {"electrons_per_atom": 2.4, "centre_eV": -1.93, "lower_mark_eV": -5.2, "upper_mark_eV": -0.4}}, "states_at_the_fermi_level_per_eV_per_atom": 0.49, "mean_states_per_eV_per_atom_in_ranges_from_the_fermi_level": {"−1.5 to 0 eV": 0.74, "−0.3 to 0 eV": 0.67, "0 to 0.3 eV": 0.5, "0 to 1.5 eV": 0.57}, "shares_at_the_fermi_level_percent": {"Y 4d": 58, "Ga 4p": 30, "Pd 4d": 6, "Ga 4s": 1, "the rest": 5}, "states_at_the_fermi_level_per_eV_per_atom_of_its_element": {"Y 4d": 0.66, "Pd 4d": 0.19, "Ga 4s": 0.015, "Ga 4p": 0.34}}, "structure": {"cell": {"a": 10.683, "b": 4.329, "c": 14.279, "beta": 110.02}, "sites": [["Y", "4i", 0.0357, 0, 0.3822], ["Y", "4i", 0.1045, 0, 0.9246], ["Y", "4i", 0.2402, 0, 0.2314], ["Pd", "4i", 0.2528, 0, 0.6081], ["Ga", "4i", 0.3668, 0, 0.4595], ["Ga", "4i", 0.3912, 0, 0.9238], ["Ga", "4i", 0.4701, 0, 0.7702]], "relaxed_in": "r²SCAN", "starting_structure": "a calculated one from the Alexandria database"}, "ground_state": {"method": "r²SCAN", "program": "our DFT code", "energy_above_hull_meV_per_atom": 16, "magnetic_order": "none"}, "notes_on_the_results": {"notes": ["Within 1.5 eV of the Fermi level the density of states, per eV and atom and averaged over about 0.1 eV, is highest (0.95) at −0.45 eV. It stays above half of that from −1.58 to +0.78 eV, which reaches beyond those 1.5 eV. Within 1.5 eV of the Fermi level it is lowest (0.41) at +1.30 eV."]}, "run_times": {"this_property": ["Our DFT code, r²SCAN single point with density of states (14 atoms, 9×9×9 k-mesh, 17×17×17 k-mesh for the density of states): 4.1 min on 16 vCPUs (AMD EPYC)."]}}